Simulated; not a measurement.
{"formula": "Au4Sn2BiSb", "space_group": "I4/mmm", "property": "band gap", "method": {"name": "HSE06, without phonons or spin–orbit coupling, but for the values that name the coupling", "program": "dft", "known_error": "In our tests HSE06 closed several narrow gaps, of up to 0.3 eV, and an optical one of 0.75 eV. A zero can also be false where the real crystal has a lower symmetry."}, "values": {"band_gap_eV": 0.0, "band_gap_with_spin_orbit_eV": 0.0}, "structure": {"cell": {"a": 5.743, "c": 11.514}, "sites": [["Au", "4c", 0, 0.5, 0], ["Au", "4e", 0, 0, 0.2551], ["Sn", "4d", 0, 0.5, 0.25], ["Bi", "2a", 0, 0, 0], ["Sb", "2b", 0, 0, 0.5]], "relaxed_in": "r²SCAN", "starting_structure": "a calculated one from the Alexandria database"}, "ground_state": {"method": "r²SCAN", "program": "dft", "energy_above_hull_meV_per_atom": 42, "band_gap_eV": 0.0, "band_gap_with_spin_orbit_eV": 0.0, "magnetic_order": "none"}, "notes_on_the_results": {"notes": ["When HSE06 is made self-consistent with spin–orbit coupling, there is still no gap.", "The remaining notes are on the crystal's structure and ground state.", "The crystal's relaxation began in space group Fmmm with 8 atoms in the primitive cell, and ended within 0.03 Å of the higher symmetry of space group I4/mmm."]}, "run_times": {"this_property": ["HSE06 single point with band energies (8 atoms, 75 k-points, bands at 8 k-points): 26 s on 16 vCPUs (AMD EPYC).", "r²SCAN+SOC single point with band energies (8 atoms, 128 k-points, with a search for the band edges over many further k-points): 29 s on 16 vCPUs (AMD EPYC).", "HSE06+SOC single point with band energies (8 atoms, 75 k-points, bands at 4 k-points): 76 s on 32 vCPUs (AMD EPYC).", "Together these used 55 vCPU-minutes."]}}